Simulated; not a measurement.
{"formula": "WCrPt6", "space_group": "P4/mmm", "property": "magnetic moments under pressure", "method": {"name": "r²SCAN, from cells of slightly less and more volume with the shape and atoms relaxed, at 0 K", "program": "dft", "known_error": "In our tests of r²SCAN on three strongly magnetic metals, the net moment's fall with pressure was within 12% of the measured one in two of them, but three times too small in YFe₂, and in 29 crystals whose d ln m/d ln V was 1 or more, another meta-GGA found no magnetic order in half, and typically differed by a factor of two in the rest."}, "notes": ["The values leave out spin–orbit coupling.", "The remaining notes are on the crystal's structure and ground state.", "r²SCAN puts the magnetic metals Cr, Fe and Co too low in energy beside many of their compounds, so one that has been made can seem unstable, most of all where that element is among its competing phases.", "r²SCAN can give a metal moments that are too large, or that the real one lacks, and can choose the wrong order."], "structure": {"cell": {"a": 3.929, "c": 7.852}, "sites": [["W", "1a", 0, 0, 0], ["Cr", "1b", 0, 0, 0.5], ["Pt", "1c", 0.5, 0.5, 0], ["Pt", "1d", 0.5, 0.5, 0.5], ["Pt", "4i", 0, 0.5, 0.2439]], "relaxed_in": "r²SCAN", "starting_structure": "a calculated one from the Alexandria database"}, "values": {"log_moment_slope_with_log_volume": 0.06, "hydrostatic_bulk_modulus_GPa": 256}, "ground_state": {"method": "r²SCAN", "program": "dft", "energy_above_hull_meV_per_atom": 34, "magnetic_order": "ferromagnetic"}, "notes_on_the_results": {"notes": ["With 2% less and more volume (steps of 0.02 in ln V), and the shape and atoms relaxed, in the same magnetic order, the pressure changes by +5.41 and −4.84 GPa, which is a bulk modulus of 256 GPa. Each 1% of volume changes a by 0.33% and c by 0.33%.", "The integral of the spin density's size, which is 0.60 μB per atom, changes by −0.17% when squeezed and by +0.09% when stretched, so d ln m/d ln V is 0.06. The net moment changes by +0.004 and −0.007 μB per formula unit."]}, "run_times": {"this_property": ["r²SCAN relaxation in a fixed cell, 5 runs (8 atoms, 810 k-points, spin-polarised): from 11 s (2 steps) to 29 s (3 steps) on 16 vCPUs, summing to 1.7 min."]}}